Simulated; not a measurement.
{"formula": "ZnBeSe2", "space_group": "P-4m2", "property": "surface energy and band edges", "of": {"face": "(1 0 0)", "terminations": ["BeSe, with ZnSe at 1.91 Å beneath it as cut", "ZnSe, with BeSe at 1.91 Å beneath it as cut"]}, "method": {"name": "r²SCAN on a slab, with HSE06 for the band edges that are marked so", "program": "dft", "known_error": "In our tests on ten faces, ionisation energies were on average 0.4 eV off in HSE06 and 0.8 in r²SCAN, and up to 1.1 and 1.7 too low (MgO), and seven faces' affinities 0.3 and 0.4 eV off on average, and up to 0.9 and 1.2; the surface energy is untested."}, "notes": ["The band edges are the crystal's own, and leave out the face's states in the gap, which either side may hold.", "The cut breaks 4.8 Be–Se (2.27 Å) and 4.8 Zn–Se (2.43 Å) bonds per nm², for the two new faces together.", "The slab's two sides differ, so its energy and stress are their means, and any pair of numbers is in the order of the terminations.", "The slab is bare and stoichiometric. A learned potential (PET-OMat) chose its cut and starting positions, from which r²SCAN relaxed it, with its middle held. A reconstruction may have been missed.", "The remaining notes are on the crystal's structure and ground state.", "The gap in r²SCAN is typically 20 to 30% too narrow, by our tests."], "values": {"mean_surface_energy_J_per_m2": 0.47, "ionisation_energy_eV": [6.04, 5.84], "electron_affinity_eV": [3.02, 2.83], "ionisation_energy_hse06_eV": [6.37, 6.13], "electron_affinity_hse06_eV": [2.86, 2.63], "empty_surface_states_below_conduction_bottom_eV": 0.42, "mean_tensile_surface_stress_averaged_over_directions_N_per_m": 0.4, "outer_atoms_move_out_from_slab_middle_A": [{"Be": -0.46, "Se": 0.18}, {"Zn": -0.45, "Se": 0.08}]}, "structure": {"cell": {"a": 3.812, "c": 5.469}, "sites": [["Zn", "1a", 0, 0, 0], ["Be", "1c", 0.5, 0.5, 0.5], ["Se", "2g", 0, 0.5, 0.275]], "relaxed_in": "r²SCAN", "starting_structure": "a calculated one from the Open Quantum Materials Database", "slab": {"atoms": 24, "thickness_A": 22.9, "surface_cell": {"a": 3.81, "b": 5.47, "gamma": 90.0}}}, "ground_state": {"method": "r²SCAN", "program": "dft", "energy_above_hull_meV_per_atom": 27, "magnetic_order": "none"}, "run_times": {"this_property": ["The learned potential PET-OMat, first guess at the structure, which DFT may not use (4 atoms): 13 s on 4 vCPUs (Intel Xeon).", "The learned potential PET-OMat, screening and relaxations of candidate slabs, 3 runs (at most 128 atoms): from 28 s (1 face) to 2.6 min (12 faces) on 16 vCPUs, summing to 3.8 min.", "r²SCAN relaxation in a fixed cell, 6 runs (cell with vacuum): from 6 s (16 atoms, 15 k-points, 4 steps) to 26 s (40 atoms, 9 k-points, 4 steps) on 16 vCPUs, summing to 73 s.", "r²SCAN relaxation in a fixed cell, 2 runs (24 atoms, 9 k-points, cell with vacuum, 4 steps): 23 to 25 s each on 4 vCPUs (AMD EPYC).", "r²SCAN single point, 15 runs: from 5 s (4 atoms, 168 k-points) to 59 s (24 atoms, 24 k-points, cell with vacuum) on 4 vCPUs, summing to 7.4 min.", "r²SCAN single point (40 atoms, 12 k-points, cell with vacuum): 10 s on 16 vCPUs (AMD EPYC).", "r²SCAN single point with band energies, 4 runs (cell with vacuum): from 13 s (32 atoms, 16 k-points, bands at 17 k-points) to 40 s (40 atoms, 12 k-points, bands at 22 k-points) on 16 vCPUs, summing to 1.9 min.", "r²SCAN single point with band energies, 2 runs (4 atoms, bands at 1 k-point): 5 s (64 k-points) and 5 s (108 k-points) on 4 vCPUs (Intel Xeon).", "HSE06 single point (4 atoms, 64 k-points): 6 s on 16 vCPUs (AMD EPYC).", "HSE06 single point, 4 runs (cell with vacuum): from 13 s (16 atoms, 12 k-points) to 55 s (24 atoms, 9 k-points) on 16 vCPUs, summing to 2.4 min.", "Together these used 3.1 vCPU-hours.", "These runs were for 4 cuts of its faces together."]}}